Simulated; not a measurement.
{"formula": "Na2ZnHf2Se6", "space_group": "C2/m", "property": "Bader charges", "method": {"name": "r²SCAN+rVV10, with Bader's analysis of the density", "program": "our DFT code", "known_error": "In our tests on over 100 crystals, our DFT code's and VASP's mean charges of an element differed by 0.01 e in the median, and by about 0.3 e at most, in perchlorates, where our DFT code's match a calculation with all the electrons."}, "notes": ["A Bader charge is not an oxidation state: in a salt it's usually smaller, and in an alloy it also counts how the atoms share the space.", "Our own script averages the atoms' charges, and gives any maximum of the density on a bond between two like atoms of a non-metal or metalloid to those atoms.", "The values leave out spin–orbit coupling.", "The remaining notes are on the crystal's structure and ground state.", "The gap in r²SCAN+rVV10 is typically 20 to 30% too narrow, by our tests.", "With spin–orbit coupling a gap in r²SCAN+rVV10 is usually too narrow, so it needn't be nearer the real one than the gap without."], "structure": {"cell": {"a": 6.58, "b": 11.554, "c": 7.278, "beta": 107.59}, "sites": [["Na", "4g", 0, 0.1636, 0], ["Zn", "2c", 0, 0, 0.5], ["Hf", "4h", 0, 0.3315, 0.5], ["Se", "4i", 0.2586, 0, 0.2874], ["Se", "8j", 0.2435, 0.1685, 0.7205]], "relaxed_in": "r²SCAN+rVV10", "starting_structure": "a calculated one from the Alexandria database"}, "values": {"mean_charges_e": {"Na": 0.86, "Zn": 0.93, "Hf": 2.13, "Se": -1.15}, "mean_basin_volumes_Å3": {"Na": 9.4, "Zn": 12.3, "Hf": 13.1, "Se": 34.2}}, "ground_state": {"method": "r²SCAN+rVV10", "program": "our DFT code", "energy_above_hull_meV_per_atom": 64, "magnetic_order": "none"}, "run_times": {"this_property": ["Our DFT code, r²SCAN+rVV10 single point with Bader charges (11 atoms, 180 k-points): 33 s on 16 vCPUs (Intel Xeon)."]}}